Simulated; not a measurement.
{"formula": "SrMg5Zn3", "space_group": "Cmcm", "property": "orbital make-up of the electronic states", "method": {"name": "r²SCAN, with Löwdin's projections of the states", "program": "our DFT code", "known_error": "In our tests on 61 crystals, our DFT code and VASP agreed within 0.05 eV on a centre and 1 point on a share nine times in ten, but another choice of orbitals often changes a share by 10 to 60% of itself, and typically moves a centre by 0.1 eV, or by 0.3 for an early metal's d and 0.7 for a metal's p."}, "notes": ["Our DFT code projects the states on free atoms' orbitals, made orthogonal by Löwdin's method, and our own script averages over energy, so counts and shares are approximate.", "A shell's centre is the mean energy of the middle 80% of its filled states, over all its element's atoms, and its marks are the means around their 10% and 90% points. Its count includes its share of the bonds, so a formally empty shell has one too.", "In our tests against measurement (in arXiv:1505.05245 and arXiv:2007.11150), r²SCAN put the d states of Zn and Cd 1.6 to 3.2 eV too high.", "Energies are from the Fermi level, and states are counted down to −17 eV. A shell may have gaps between its marks, so its centre is a mean and needn't be a level. Weight in a distant band can pull a mark far out, and the centre too.", "Densities of states are of both spins, and are converged to about 5%, except beside narrow peaks and in dips. Those at the Fermi level are averaged over about 0.1 eV, so beside a steep edge they take in its tail.", "The empty d shell of Sr is projected on for the shares, and not for the counts.", "The d shell of Sr is wide enough to take in part of the neighbours' states, so its weight at the Fermi level can be too high."], "caution": "Some of these results are doubtful; see the notes after them.", "structure": {"cell": {"a": 4.509, "b": 13.91, "c": 13.404}, "sites": [["Sr", "4c", 0, 0.1583, 0.25], ["Mg", "4a", 0, 0, 0], ["Mg", "8f", 0, 0.2011, 0.5561], ["Mg", "8f", 0, 0.431, 0.1435], ["Zn", "4c", 0, 0.8729, 0.25], ["Zn", "8f", 0, 0.3918, 0.5559]], "relaxed_in": "r²SCAN", "starting_structure": "a calculated one from the Alexandria database"}, "values": {"filled_shells": {"Zn 3d": {"electrons_per_atom": 10.0, "centre_eV": -7.42, "lower_mark_eV": -7.5, "upper_mark_eV": -7.3}}, "states_at_the_fermi_level_per_eV_per_atom": 0.38, "mean_states_per_eV_per_atom_in_ranges_from_the_fermi_level": {"−1.5 to 0 eV": 0.43, "−0.3 to 0 eV": 0.43, "0 to 0.3 eV": 0.38, "0 to 1.5 eV": 0.37}, "shares_at_the_fermi_level_percent": {"Sr 4d": 22, "the rest": 78}, "states_at_the_fermi_level_per_eV_per_atom_of_its_element": {"Sr 4d": 0.75, "Zn 3d": 0.003}}, "ground_state": {"method": "r²SCAN", "program": "our DFT code", "energy_above_hull_meV_per_atom": 64, "magnetic_order": "none"}, "notes_on_the_results": {"notes": ["Within 1.5 eV of the Fermi level the density of states, per eV and atom and averaged over about 0.1 eV, is highest (0.47) at −0.40 eV. Within 1.5 eV of the Fermi level it is lowest (0.27) at +0.90 eV.", "The rest of the states lies in shells that aren't named, such as most elements' outer s, or in no orbital, as between the atoms. At the Fermi level it is so large that the named shells are a poor description. Most metals' empty p shells aren't projected on, so their neighbours' counts and shares take in part of that weight."]}, "run_times": {"this_property": ["Our DFT code, r²SCAN single point with density of states, 2 runs (18 atoms, 192 k-points, 1,125-point k-mesh for the density of states): 52 s to 3.0 min each on 16 vCPUs.", "Of these, the runs added for the analysis of the shells (methods run: r²SCAN) used 14 vCPU-minutes.", "Of these, the runs added for the analysis of the Fermi level (methods run: r²SCAN) used 48 vCPU-minutes.", "A calculation may also rest on runs that weren't added for it."]}}